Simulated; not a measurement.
{"material": "amorphous Si₃N₄", "defect": "Lu in place of Si", "method": "These results are calculated by density functional theory, in the hybrid HSE06 unless a key names another functional. The film is modelled by 6 periodic cells, with no surface, which were chosen from 32 for a low energy, a wide gap and few dangling bonds. First learned NEP potentials quenched them from the melt at about 20 K/ps and a chosen density, with springs against gas molecules, and the learned PET-MAD-S 1.6 annealed those. r²SCAN then aged each by keeping whichever of over 100 local disturbances lowered it, and r²SCAN+rVV10 relaxed it to zero stress. Plain r²SCAN then relaxed its atoms once more. Each site is a random Si atom of a cell. The film only relaxes about the defect, and isn't melted or annealed with it, so an impurity that was there during growth may be bonded otherwise. Our plane-wave PAW DFT code relaxed each charge at fixed volume and spin, first in r²SCAN (500 eV) from distorted starts and from the neighbouring charges' structures, and then in HSE06 (450 eV) from the best of those, at Γ. Spin–orbit coupling and zero-point motion are left out. Charged cells have Kumagai and Oba's correction, and vertical levels that of Gake et al., both in our own code, with the film's dielectric constants from perturbation theory in r²SCAN, at Γ in one to three of its cells.", "known_error": "In our tests, mostly on vacancies, H and main-group guests in oxides and nitrides, a site's thermodynamic level in HSE06 moved by 0.05 eV in VASP at the same structures (root mean square), by 0.2 in a cell four times as large, and by 0.2 with 60% more starts, which moved a mean of six sites by 0.1. Most hardly moved, and a few by 1 eV or more. Those starts moved HSE06's vertical levels by 0.4 eV, and formation energies in both HSE06 and r²SCAN by 0.2, apart from two sites in Si₃N₄. Where we compared them, HSE06's gaps of such cells lay from about 1.5 eV under measured ones (SiO₂ and AlN) to about 1 over (Nb₂O₅), so whether a level near an edge is in a real film's gap isn't settled.", "check_against_measurements": "We found no measured level of an identified defect in an amorphous nitride. In HSE06, eleven vertical levels in amorphous oxides were 0.9 eV from measured absorption, photoemission and detrapping energies (root mean square), which misses our bar of 0.6, though an absorption also has the attraction that these leave out. The error in a change was 1.2 eV, against 2.1 for predicting none. HSE06's thermodynamic levels in two silicate glasses failed against redox potentials in melts: under 80% of pairs were in order, and changes were worse than predicting none. A melt compensates each charge and these cells don't, and the errors follow the defect's charge, by about 1 eV for each unit.", "definitions": "A level is the Fermi level at which two relaxed charges are equal in energy, whatever barrier lies between them. A vertical level keeps the atoms of its first charge, and has no attraction between electron and hole. Each method's edges are its own highest filled and lowest empty levels of the same cell with nothing added. They can be tail states, and they and the film's own traps can lie on the miscoordinated atoms that a fast quench leaves. U is the level at which a charge gains an electron less that at which it loses one. It is given only at sites where every carrier is on or beside the defect, and the spin on the Lu changes in both steps with no bond between anions made or broken, so its mean needn't be the difference of the mean levels. A carrier counts as spread if under about half of it lies in a sphere of 15 atoms' volume. So small a cell can't hold a shallow, hydrogen-like state. A state with no unpaired electron is spin-restricted. Each method has its own state of each charge, which is the lowest that it found, except that one with a spread carrier has to be 0.7 eV lower to count, and one with a carrier trapped elsewhere 0.5 eV. Charges that weren't tried can be lower, as the film itself can trap further carriers. A bond is any contact within 0.45 Å of the covalent radii's sum that no third atom bridges at over 80°. Formation energies have the Fermi level at the method's own valence edge, and exchange atoms with hcp Lu and Si. They leave out what the glass itself gained, where undoing the defect shows a gain. If the Lu held all the change, its formal valence would be the charge plus 4. An atom's spin or share is that in its Voronoi cell.", "charges_tried": ["0", "−1"], "site": "3 of 6", "place_angstrom": [5.98, 10.22, 9.72], "bonds_of_the_Si_that_was_there_in_r2scan": "N at 1.71, N at 1.73, N at 1.74, N at 1.88 Å", "the_host_cells_atoms_by_number_of_bonds_in_r2scan": {"N": {"2": 2, "3": 58, "4": 4}, "Si": {"4": 46, "5": 2}}, "structure_before_relaxing_made_from_the_r2scan_host": {"lattice_angstrom": [[10.363, -0.041, -0.136], [-0.044, 10.863, -0.003], [-0.137, -0.004, 10.615]], "positions_angstrom": {"N1": [3.04, 2.51, 8.43], "N2": [-0.09, 9.05, 1.24], "N3": [1.96, 9.87, 6.26], "N4": [-0.07, 11.38, 4.75], "N5": [0.28, 3.41, 8.57], "N6": [6.81, 1.57, 6.49], "N7": [0.49, 6.35, 8.91], "N8": [5.92, 7.85, 3.99], "N9": [4.31, 0.57, 6.84], "N10": [3.05, 3.86, 4.14], "N11": [4.93, 1.54, 4.39], "N12": [10.06, 4.34, 0.41], "N13": [9.51, 6.53, 1.94], "N14": [2.11, 1.58, 4.83], "N15": [7.26, 5.48, 0.38], "N16": [8.99, 7.84, 4.51], "N17": [4.69, 0.67, 9.92], "N18": [4.78, 9.0, 10.05], "N19": [0.64, 0.8, 7.42], "N20": [9.69, 5.72, 6.24], "N21": [2.15, 7.24, 5.91], "N22": [6.83, 2.34, 9.8], "N23": [4.6, 6.34, 0.4], "N24": [0.63, 3.12, 2.92], "N25": [9.13, 1.8, 0.97], "N26": [2.05, 4.66, 6.71], "N27": [8.69, 7.51, 9.84], "N28": [7.23, 5.23, 6.66], "N29": [8.1, 3.93, 2.38], "N30": [4.66, 8.51, 6.81], "N31": [4.69, 3.41, 6.43], "N32": [3.4, 6.92, 8.5], "N33": [0.88, 5.75, 4.14], "N34": [4.54, 5.79, 5.53], "N35": [4.69, 3.61, 0.44], "N36": [1.81, 2.39, 0.62], "N37": [10.05, 8.76, 7.19], "N38": [7.55, 8.2, 1.79], "N39": [2.55, 10.18, 0.77], "N40": [6.65, 3.65, 4.76], "N41": [8.69, -0.62, 2.88], "N42": [6.31, 1.79, 1.8], "N43": [3.6, 1.41, 2.37], "N44": [8.1, 1.71, 3.92], "N45": [7.56, 7.81, 6.54], "N46": [8.73, 0.95, 8.56], "N47": [0.87, 8.62, 3.64], "N48": [9.04, 2.95, 6.47], "N49": [3.75, 7.38, 2.89], "N50": [0.96, 0.48, 2.42], "N51": [7.62, 5.99, 4.08], "N52": [3.59, 9.48, 4.52], "N53": [2.67, 10.45, 8.66], "N54": [5.63, 10.14, 2.57], "N55": [8.56, 5.0, 8.76], "N56": [6.17, 7.05, 8.76], "N57": [2.23, 7.42, 0.35], "N58": [7.39, 10.55, 0.2], "N59": [5.56, 5.2, 2.7], "N60": [2.22, 4.71, 9.71], "N61": [8.18, 10.38, 5.86], "N62": [0.71, 9.08, 9.41], "N63": [2.53, 4.99, 1.76], "N64": [6.62, 9.94, 8.14], "Si65": [9.86, 1.98, 7.73], "Si66": [3.51, 10.14, 10.1], "Si67": [7.54, 6.21, 9.46], "Si68": [3.42, 2.16, 3.93], "Si69": [7.61, 0.29, 7.33], "Si70": [-0.07, 7.1, 3.56], "Si71": [3.61, 1.02, 8.36], "Si72": [1.25, 0.56, 5.87], "Si73": [4.93, 6.43, 3.76], "Si74": [6.28, 8.32, 7.52], "Si75": [1.0, 5.84, 5.91], "Si76": [5.22, 0.94, 2.8], "Si77": [3.81, 9.92, 6.21], "Si78": [7.52, 7.58, 3.44], "Si79": [2.05, 8.69, 4.9], "Si80": [8.7, 0.21, 4.36], "Si81": [7.75, 2.52, 5.39], "Si82": [1.98, 3.71, 8.28], "Si83": [2.07, 6.41, 9.5], "Si84": [8.74, 4.54, 7.14], "Si85": [10.15, 4.77, 9.37], "Si86": [2.92, 3.82, 0.46], "Si87": [9.01, 7.86, 0.9], "Si88": [2.27, 0.89, 1.43], "Si89": [0.0, 9.91, 2.71], "Si90": [6.99, 4.6, 3.44], "Si91": [5.61, 5.08, 0.93], "Si92": [0.8, 1.6, 3.7], "Si93": [5.21, 1.77, 6.05], "Si94": [1.71, 4.5, 3.22], "Si95": [7.26, 9.9, 1.81], "Si96": [1.07, 9.98, 7.97], "Si97": [3.63, 7.11, 6.8], "Si98": [0.2, 2.86, 1.2], "Si99": [5.88, 4.57, 6.0], "Si100": [3.42, 4.32, 5.73], "Si101": [7.94, 2.22, 2.23], "Si102": [5.66, 2.2, 0.15], "Si103": [3.22, 6.58, 1.46], "Si104": [8.75, 5.05, 1.27], "Si105": [8.83, 8.81, 6.04], "Si106": [4.71, 7.31, 9.63], "Si107": [1.38, 8.93, 0.37], "Si108": [10.0, 7.84, 8.69], "Si109": [8.15, 6.4, 5.68], "Si110": [8.03, 1.26, 10.16], "Si111": [4.7, 8.87, 3.36], "Lu112": [5.98, 10.22, 9.72]}}, "gap_in_hse06_ev": 4.19, "gap_in_r2scan_ev": 3.3, "levels": [{"charges": "0/−1", "above_valence_edge_in_hse06_ev": 0.61, "below_conduction_edge_in_hse06_ev": 3.58, "above_valence_edge_in_r2scan_ev": 0.1, "notes_on_hse06": ["Here the spin changes on the atoms beside the Lu, and hardly on the Lu itself."]}], "vertical_levels": [{"from_charge": "0", "to_charge": "−1", "above_valence_edge_in_hse06_ev": 1.64, "below_conduction_edge_in_hse06_ev": 2.54}], "states_in_hse06": [{"charge": "0", "unpaired_electrons": 1, "carriers": "on or beside the defect", "lowest_of_the_charges_tried_at_fermi_levels": "below 0.61 eV", "formation_energy_in_r2scan_ev": 1.03, "bonds_of_the_added_Lu": "N at 2.06, N at 2.10, N at 2.11, N at 2.31, N at 2.49 Å", "atoms_with_most_spin": [{"atom": "N22", "spin": 0.74, "from_the_added_atom_angstrom": 2.5, "bonds": "Si at 1.71, Si at 1.73, Lu at 2.49 Å"}], "other_minima": [{"uncorrected_energy_over_this_in_hse06_ev": 0.11, "unpaired_electrons": 1, "carriers": "some trapped elsewhere in the film"}], "unpaired_electrons_tried_in_either_method": [1], "starts": {"HSE06": 3, "r²SCAN": 9}, "largest_force_ev_per_angstrom": 0.027, "relaxed_positions_of_atoms_that_moved_over_0.15_angstrom": {"N1": [2.9, 2.53, 8.22], "N4": [-0.06, 11.58, 4.81], "N17": [4.28, 0.87, 10.04], "N18": [4.49, 8.93, 10.1], "N22": [6.74, 1.85, 10.0], "N41": [8.81, -0.68, 2.99], "N58": [7.85, 10.47, 0.41], "N64": [6.75, 9.84, 7.89], "Si71": [3.46, 1.07, 8.38], "Si95": [7.41, 9.88, 1.92], "Si102": [5.42, 2.13, 0.23], "Si110": [8.25, 1.08, 10.29]}}, {"charge": "−1", "unpaired_electrons": 0, "lowest_of_the_charges_tried_at_fermi_levels": "above 0.61 eV", "formation_energy_in_r2scan_ev": 1.14, "correction_included_in_hse06_ev": -0.04, "bonds_of_the_added_Lu": "N at 2.07, N at 2.10, N at 2.14, N at 2.31, N at 2.38 Å", "unpaired_electrons_tried_in_either_method": [0], "starts": {"HSE06": 1, "r²SCAN": 7}, "largest_force_ev_per_angstrom": 0.044, "relaxed_positions_of_atoms_that_moved_over_0.15_angstrom": {"N1": [2.89, 2.53, 8.2], "N17": [4.22, 0.88, 10.09], "N18": [4.49, 8.94, 10.1], "N22": [6.65, 1.84, 9.81], "N41": [8.78, -0.68, 2.98], "N58": [7.82, 10.49, 0.39], "N64": [6.77, 9.84, 7.88], "Si71": [3.46, 1.07, 8.41], "Si95": [7.39, 9.9, 1.88], "Si102": [5.5, 2.12, 0.19], "Si110": [8.13, 1.15, 10.24], "Lu112": [6.02, 10.4, 9.73]}}]}